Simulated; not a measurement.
{"formula": "La2Rh4SnGe3", "space_group": "P-4m2", "property": "optical response and colour of a metal", "method": {"name": "r²SCAN", "program": "dft", "known_error": "In our tests on 21 metals, its reflectance near 633 nm missed the measured one by 4 percentage points in the median, but by 19 to 28 in copper, TiN and AuAl₂, and in an earlier test by 38 in VN."}, "notes": ["The spectrum is that of independent particles, without local fields or spin–orbit coupling. The free electrons' damping isn't calculated, but taken as 0.1 eV. The transitions between bands are smeared by 0.1 eV, and their lifetimes, which would smooth peaks and dips, are left out.", "A reflectance is a flat surface's at normal incidence, and the colour is that of its mirror reflection in daylight. They and ε are means over polarisations. The film is free-standing and has that mean ε, and the sunlight is AM1.5G. The sphere is far smaller than the wavelength, and a value for a range is a mean over photon energy.", "r²SCAN misplaces the f levels of La, so the transitions from or to them are unreliable.", "The lowest plasmon is taken as the first energy at which ε₁ rises through zero with an ε₂ under 2, or under 5 if that zero is sharp. The strongest peak of energy loss can lie far higher. Over 8 eV ε₁ often grazes zero, so the plasmon can be many eV wide, and another zero could have counted. Its energy hasn't been tested against measurement."], "values": {"unscreened_plasma_energy_of_free_electrons_eV": 3.99, "least_unscreened_plasma_energy_over_polarisations_eV": 2.59, "polarisation_of_plasmon_and_onset": "across c", "lowest_plasmon_eV": 14.61, "interband_onset_eV": null, "reflectance_percent": {"450 nm": 43, "550 nm": 48, "633 nm": 51, "650 nm": 51}, "permittivity_at_633_nm": {"ε1": -0.98, "ε2": 15}, "interband_ε2": {"0.5 eV": 54, "0.75 eV": 46, "1 eV": 46, "1.25 eV": 29, "1.5 eV": 17, "2 eV": 15, "3 eV": 11, "5 eV": 9.0}, "plasmonic_quality_−ε1/ε2_at_633_nm": 0.06, "colour_CIELAB": {"L*": 75, "a*": 1, "b*": 5, "C*": 5}, "sunlight_absorbed_by_an_opaque_piece_percent": 43, "daylight_through_a_10_nm_film_percent": 33, "width_of_hyperbolic_range_eV": 0.0, "absorption_of_a_small_sphere_in_water_um2_per_um3": {"400 to 700 nm": 19, "700 to 1350 nm": 6.3}, "mean_interband_ε2_from_800_to_2500_nm": 37}, "structure": {"cell": {"a": 4.309, "c": 10.401}, "sites": [["La", "2g", 0, 0.5, 0.2469], ["Rh", "1a", 0, 0, 0], ["Rh", "1b", 0.5, 0.5, 0], ["Rh", "2g", 0, 0.5, 0.6409], ["Sn", "1c", 0.5, 0.5, 0.5], ["Ge", "1d", 0, 0, 0.5], ["Ge", "2g", 0, 0.5, 0.877]], "relaxed_in": "r²SCAN", "starting_structure": "a calculated one from the Alexandria database"}, "ground_state": {"method": "r²SCAN", "program": "dft", "energy_above_hull_meV_per_atom": 30, "magnetic_order": "none"}, "notes_on_the_results": {"notes": ["The free electrons' plasma energy is 3.99 eV (4.5 across c and 2.6 along c). The plasmon is given for light polarised across c, where the crystal conducts best. That polarisation's ε₁ first rises through zero at 1.69 eV, but with an ε₂ of 16 that is too damped to count as a plasmon. The lowest zero that is sharp, or has little loss, is the plasmon at 14.61 eV.", "For light polarised across c, the ε₂ of the transitions between bands is already over 1 at 0.3 eV, the lowest energy that is looked at, so no onset is given. A clear window, in which it stays under 1 just above the plasmon, is looked for only where the plasmon lies under 5 eV.", "At 633 nm, depending on the polarisation, it reflects 53% across c and 47% along c, a contrast of 6 points.", "The absorption of a small sphere of it in water has no strong, clear peak between 0.5 and 5 eV, but rises to 49 μm² per μm³ by 5 eV. The sphere's plasmon needs ε₁ near −3.5 and a small ε₂.", "From 5.89 eV to 7.35 eV, ε₁ is negative for one polarisation and positive for another, and that is the widest of several such stretches. But to count as hyperbolic it has to be larger in size than ε₂ in both, and no such range is 0.05 eV wide. Within that stretch it comes nearest at 6.68 eV, where ε is 0.65 + 6.5i across c and −1.1 + 6.7i along c."]}, "run_times": {"this_property": ["r²SCAN single point with independent-particle optics (10 atoms, 294 k-points, 147-point k-mesh for the optics, 177 bands, k·p interpolation between the k-points): 1.9 min on 4 vCPUs (AMD EPYC)."]}}